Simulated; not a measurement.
{"formula": "V2CAs", "space_group": "P6_3/mmc", "property": "surface energy and work function", "of": {"face": "(0 0 0 1)", "terminations": ["As, with V at 1.78 Å beneath it as cut", "V, with C at 1.03 Å beneath it as cut"]}, "method": {"name": "r²SCAN on a slab", "program": "dft", "known_error": "In our r²SCAN tests, work functions were 0.2 eV too low on average and up to 0.7 (37 faces of 16 crystals), and five elements' mean surface energies within 21% of measurement; compounds' are untested."}, "notes": ["The surface stress is rough: in our test on one face of a metal, it went from 0.8 to 1.9 N/m with the mesh and the thickness.", "The cut breaks 35.8 V–As (2.53 Å) bonds per nm², for the two new faces together.", "The slab's two sides differ, so its energy and stress are their means, and any pair of numbers is in the order of the terminations.", "The slab is bare and stoichiometric. A learned potential (PET-OMat) chose its cut and starting positions, from which r²SCAN relaxed it, with its middle held. A reconstruction may have been missed, and no other thickness was tried."], "values": {"mean_surface_energy_J_per_m2": 2.03, "work_function_eV": [5.53, 4.54], "mean_tensile_surface_stress_averaged_over_directions_N_per_m": 5.5, "outer_atoms_move_out_from_slab_middle_A": [{"As": 0.14}, {"V": -0.06}]}, "structure": {"cell": {"a": 3.11, "c": 11.243}, "sites": [["V", "4f", "1/3", "2/3", 0.5915], ["C", "2a", 0, 0, 0], ["As", "2c", "1/3", "2/3", 0.25]], "relaxed_in": "r²SCAN", "starting_structure": "a calculated one from the Materials Project", "slab": {"atoms": 8, "thickness_A": 11.2, "surface_cell": {"a": 3.11, "b": 3.11, "gamma": 120.0}}}, "ground_state": {"method": "r²SCAN", "program": "dft", "energy_above_hull_meV_per_atom": 12, "magnetic_order": "none"}, "notes_on_the_results": {"notes": ["Another cut of this face gives 1.52 J/m²."]}, "run_times": {"this_property": ["The learned potential PET-OMat, first guess at the structure, which DFT may not use (8 atoms): 9 s on 4 vCPUs (AMD EPYC).", "The learned potential PET-OMat, screening and relaxations of candidate slabs, 3 runs (at most 112 atoms): from 60 s (1 face) to 2.2 min (13 faces) on 16 vCPUs (AMD EPYC), summing to 4.8 min.", "r²SCAN relaxation in a fixed cell, 2 runs (32 atoms, 48 k-points, cell with vacuum): 4 s (5 steps) and 7 s (7 steps) on one H100 GPU.", "r²SCAN relaxation in a fixed cell, 2 runs (cell with vacuum, 5 steps): 21 s (8 atoms, 144 k-points) and 50 s (16 atoms, 84 k-points) on 4 vCPUs (Intel Xeon).", "r²SCAN single point, 7 runs: from 13 s (8 atoms, 1,944 k-points) to 4.1 min (32 atoms, 90 k-points, cell with vacuum) on 4 vCPUs, summing to 11 min.", "r²SCAN single point (32 atoms, 90 k-points, cell with vacuum): 5 s on one H100 GPU.", "Together these used 2.1 vCPU-hours and 16 s of an H100.", "These runs were for 4 cuts of its faces together."]}}